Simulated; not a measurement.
{"formula": "K2Th2SnTe6", "space_group": "C2/m", "property": "relaxed structure and formation energy", "method": {"name": "r²SCAN+rVV10", "program": "our DFT code"}, "notes": ["A learned potential took the relaxation's first steps, and DFT finished it. No distortion of lower symmetry was looked for, except any that an order of spins or orbitals brings, so the crystal may be unstable against one.", "The values with spin–orbit coupling rest on a further run, with no atom moved. All the others leave it out. In our tests on ThN and ThTe, the coupling raised the formation energy by 0.01 eV per atom in our DFT code, but by 0.06 and 0.03 in VASP.", "The hull is built from a list of measured and predicted phases of these elements, in the same method. Most of those were relaxed by a learned potential and then loosely by DFT, which in a few left the potential's cell as it was.", "In our tests the cohesive energies of Th to Cm missed by up to 1 eV per atom.", "A label such as Te1 counts that element's sites, in the structure's order.", "The formation energy is relative to bcc K, fcc Th, grey Sn and trigonal Te.", "Our list of phases has no other structure of this formula, so none was compared.", "Thorium has no stable isotope, so this crystal is radioactive.", "The gap in r²SCAN+rVV10 is typically 20 to 30% too narrow, by our tests."], "values": {"formation_energy_eV_per_atom": -1.223, "energy_above_hull_meV_per_atom": 19, "cohesive_energy_eV_per_atom": 4.23, "band_gap_eV": 1.78, "gap_is_direct": false, "least_direct_gap_eV": 1.93, "density_g_per_cm3": 5.4, "volume_Å3_per_atom": 39.86, "magnetic_order": "none", "formation_energy_with_spin_orbit_eV_per_atom": -1.218, "band_gap_with_spin_orbit_eV": 1.74, "least_direct_gap_with_spin_orbit_eV": 1.88, "dimensions_of_bonding": 3, "is_polar": false, "nearest_neighbours_Å": {"Th–Te": 3.13, "Sn–Te": 3.19, "K–Te": 3.5}, "neighbours": {"K": "6 Te (2 at 3.50, 2 at 3.51 and 2 at 3.52 Å) [KTe₆ octahedron, angles 80 to 101°]", "Th": "6 Te (2 at 3.13, 2 at 3.14 and 2 at 3.15 Å) [ThTe₆ octahedron, angles 86 to 92°]", "Sn": "6 Te (4 at 3.19 and 2 at 3.21 Å) [SnTe₆ octahedron, angles 87 to 93°]", "Te1": "2 Th at 3.14 Å, 1 Sn at 3.21 Å and 2 K at 3.51 Å", "Te2": "2 Th at 3.13 and 3.15 Å, 1 Sn at 3.19 Å and 2 K at 3.50 and 3.52 Å"}, "lowest_mixture_of_other_formulas": [{"formula": "K2ThTe3", "space_group": "C2/m", "share_of_atoms": 0.545, "formation_energy_eV_per_atom": -1.471, "structure_is_by_analogy": true}, {"formula": "ThTe2", "space_group": "Pnma", "share_of_atoms": 0.273, "formation_energy_eV_per_atom": -1.425, "structure_is_by_analogy": true}, {"formula": "SnTe", "space_group": "Fm-3m", "share_of_atoms": 0.182, "formation_energy_eV_per_atom": -0.283, "structure_is_from": "the Materials Project"}], "energy_above_that_mixture_meV_per_atom": 19}, "structure": {"cell": {"a": 7.903, "b": 13.696, "c": 8.499, "beta": 107.57}, "sites": [["K", "4g", 0, 0.1631, 0], ["Th", "4h", 0, 0.3331, 0.5], ["Sn", "2c", 0, 0, 0.5], ["Te", "4i", 0.2718, 0, 0.2848], ["Te", "8j", 0.2402, 0.169, 0.7146]], "relaxed_in": "r²SCAN+rVV10", "before_relaxation": {"source": "a calculated one from the Alexandria database", "space_group": "C2/m", "cell": {"a": 7.951, "b": 13.825, "c": 8.719, "beta": 107.25}, "sites": [["K", "4g", 0, 0.1633, 0], ["Th", "4h", 0, 0.3335, 0.5], ["Sn", "2c", 0, 0, 0.5], ["Te", "4i", 0.2746, 0, 0.2905], ["Te", "8j", 0.2385, 0.1706, 0.7086]]}}, "notes_on_the_results": {"notes": ["Through its 6 Te, Th shares edges with 3 Th and 3 Sn. Through its 6 Te, Sn shares edges with 6 Th. That count leaves out K.", "No moments survive from a start with parallel spins.", "The band gap is indirect, from a point near k = (0, 0.4, 0) to the zone-boundary point k = (0, 1, 0). At their nearest, the two edges' k-points lie 0.28 Å⁻¹ apart. The least direct gap lies at a point near k = (0, 0.62, 0). Here k is in the reciprocal axes of the conventional cell."], "on_the_method": {"known_error": "On compounds with a large volume per atom in our tests, it missed measured formation enthalpies by 0.06 eV per atom and volumes by 1.7% on average. Its competing phases and elements may have used any of our builds. Put on one zero, their energies agreed within 0.13 meV per atom in nine of ten, but about one magnetic run in fifty ended in another state."}}, "run_times": {"relaxation_and_ground_state": ["The learned potential PET-MAD, first guess at the structure, which DFT may not use (11 atoms): 10 s on 4 vCPUs (AMD EPYC).", "Our DFT code, r²SCAN+rVV10 single point, 2 runs (11 atoms): 8 s (18 k-points) and 28 s (3×3×3 k-mesh, spin-polarised) on 4 vCPUs (Intel Xeon).", "Our DFT code, r²SCAN+rVV10 relaxation, 2 runs (11 atoms): 7 s (100 k-points, 2 steps) and 14 s (3×3×3 k-mesh, 6 steps) on 16 vCPUs.", "Our DFT code, r²SCAN+rVV10 single point with band energies, 2 runs (11 atoms, 3×3×3 k-mesh): 7 s (bands at 46 k-points) and 20 s (bands at 82 k-points) on 16 vCPUs.", "Our DFT code, r²SCAN+rVV10 single point with band energies (11 atoms, 3×3×3 k-mesh, bands at 15 k-points): 25 s on 4 vCPUs (Intel Xeon).", "Our DFT code, r²SCAN+rVV10+SOC single point with band energies (11 atoms, 18 k-points, bands at 13 k-points): 25 s on 16 vCPUs (Intel Xeon).", "Together these used 24 vCPU-minutes."]}}